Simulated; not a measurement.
{"formula": "Ag3RhF6", "space_group": "C2/m", "property": "infrared spectrum", "method": {"name": "r²SCAN, from the harmonic vibrations at Γ and the Born charges", "program": "dft", "known_error": "In our tests of r²SCAN on 200 measured infrared and Raman lines of 41 crystals, half of the frequencies were within 1.6% and nine in ten within 7%, soft ones worst, but no intensity was compared with a measurement."}, "notes": ["By symmetry, the optical modes are 7Ag + 5Bg, seen in Raman spectra alone; and 6Au + 9Bu, seen in infrared spectra alone.", "Only a few kinds of bond are examined in naming a mode's motion, so it may also stretch others.", "The lines are at their harmonic, transverse frequencies. Stability away from Γ wasn't calculated. Intensities are areas, averaged over directions and for a mole of the formula as it's written. A relative one has the largest as 100, and is null where symmetry forbids the line. Brackets give the direction of the field that is absorbed. Only the main shares of the kinetic energy are given.", "The remaining notes are on the crystal's structure and ground state.", "r²SCAN puts Cu's and Ag's filled d levels too high, so such a compound's gap is typically 1 to 2 eV too narrow, and can close."], "caution": "Some of these results are doubtful; see the notes after them.", "structure": {"cell": {"a": 9.746, "b": 5.559, "c": 6.318, "beta": 126.3}, "sites": [["Ag", "2a", 0, 0, 0], ["Ag", "4i", 0.3005, 0, 0.8139], ["Rh", "2d", 0, 0.5, 0.5], ["F", "4i", 0.2717, 0, 0.4261], ["F", "8j", 0.0796, 0.2585, 0.7804]], "relaxed_in": "r²SCAN", "starting_structure": "a calculated one from the Alexandria database"}, "values": {"infrared_active_lines": 15, "strongest_line_cm-1": 506, "its_intensity_km_per_mol": 512, "total_intensity_km_per_mol": 1844, "highest_polar_longitudinal_frequency_cm-1": 554, "lines": [{"frequency_cm-1": 54, "symmetry": "Au (∥ b)", "relative_intensity": 0, "raman_active": false, "kinetic_energy": "Ag 94%"}, {"frequency_cm-1": 60, "symmetry": "Ag", "relative_intensity": null, "raman_active": true, "kinetic_energy": "Ag 95%"}, {"frequency_cm-1": 64, "symmetry": "Bg", "relative_intensity": null, "raman_active": true, "kinetic_energy": "Ag 88%"}, {"frequency_cm-1": 77, "symmetry": "Au (∥ b)", "relative_intensity": 21, "raman_active": false, "kinetic_energy": "Ag 40%, F 36%, Rh 24%", "motion": "shifts RhF₆ groups"}, {"frequency_cm-1": 77, "symmetry": "Bu (⊥ b)", "relative_intensity": 2, "raman_active": false, "kinetic_energy": "Ag 92%"}, {"frequency_cm-1": 82, "symmetry": "Bg", "relative_intensity": null, "raman_active": true, "kinetic_energy": "F 91%", "motion": "turns RhF₆ groups"}, {"frequency_cm-1": 95, "symmetry": "Bu (⊥ b)", "relative_intensity": 10, "raman_active": false, "kinetic_energy": "Ag 67%, Rh 17%, F 15%"}, {"frequency_cm-1": 108, "symmetry": "Ag", "relative_intensity": null, "raman_active": true, "kinetic_energy": "Ag 93%"}, {"frequency_cm-1": 115, "symmetry": "Bg", "relative_intensity": null, "raman_active": true, "kinetic_energy": "F 97%", "motion": "turns RhF₆ groups"}, {"frequency_cm-1": 115, "symmetry": "Bu (⊥ b)", "relative_intensity": 10, "raman_active": false, "kinetic_energy": "Ag 75%, F 17%"}, {"frequency_cm-1": 171, "symmetry": "Bu (⊥ b)", "relative_intensity": 25, "raman_active": false, "kinetic_energy": "Ag 39%, Rh 38%, F 23%"}, {"frequency_cm-1": 189, "symmetry": "Au (∥ b)", "relative_intensity": 0, "raman_active": false, "kinetic_energy": "F 98%", "motion": "bends RhF₆ groups"}, {"frequency_cm-1": 198, "symmetry": "Ag", "relative_intensity": null, "raman_active": true, "kinetic_energy": "F 96%", "motion": "turns RhF₆ groups"}, {"frequency_cm-1": 209, "symmetry": "Bg", "relative_intensity": null, "raman_active": true, "kinetic_energy": "F 100%", "motion": "bends RhF₆ groups"}, {"frequency_cm-1": 209, "symmetry": "Au (∥ b)", "relative_intensity": 0, "raman_active": false, "kinetic_energy": "F 90%", "motion": "bends RhF₆ groups"}, {"frequency_cm-1": 227, "symmetry": "Ag", "relative_intensity": null, "raman_active": true, "kinetic_energy": "F 100%", "motion": "bends RhF₆ groups"}, {"frequency_cm-1": 248, "symmetry": "Au (∥ b)", "relative_intensity": 4, "raman_active": false, "kinetic_energy": "F 82%", "motion": "bends RhF₆ groups"}, {"frequency_cm-1": 252, "symmetry": "Ag", "relative_intensity": null, "raman_active": true, "kinetic_energy": "F 94%", "motion": "bends RhF₆ groups"}, {"frequency_cm-1": 263, "symmetry": "Bu (⊥ b)", "relative_intensity": 4, "raman_active": false, "kinetic_energy": "F 79%, Rh 18%", "motion": "bends RhF₆ groups"}, {"frequency_cm-1": 286, "symmetry": "Bu (⊥ b)", "relative_intensity": 9, "raman_active": false, "kinetic_energy": "F 95%", "motion": "bends RhF₆ groups"}, {"frequency_cm-1": 320, "symmetry": "Bu (⊥ b)", "relative_intensity": 17, "raman_active": false, "kinetic_energy": "F 90%", "motion": "bends RhF₆ groups"}, {"frequency_cm-1": 479, "symmetry": "Ag", "relative_intensity": null, "raman_active": true, "kinetic_energy": "F 100%", "motion": "stretches Rh–F antisymmetrically"}, {"frequency_cm-1": 485, "symmetry": "Bg", "relative_intensity": null, "raman_active": true, "kinetic_energy": "F 100%", "motion": "stretches Rh–F antisymmetrically"}, {"frequency_cm-1": 488, "symmetry": "Bu (⊥ b)", "relative_intensity": 75, "raman_active": false, "kinetic_energy": "F 67%, Rh 33%", "motion": "stretches Rh–F antisymmetrically"}, {"frequency_cm-1": 492, "symmetry": "Au (∥ b)", "relative_intensity": 84, "raman_active": false, "kinetic_energy": "F 68%, Rh 32%", "motion": "stretches Rh–F antisymmetrically"}, {"frequency_cm-1": 506, "symmetry": "Bu (⊥ b)", "relative_intensity": 100, "raman_active": false, "kinetic_energy": "F 68%, Rh 32%", "motion": "stretches Rh–F antisymmetrically"}, {"frequency_cm-1": 515, "symmetry": "Ag", "relative_intensity": null, "raman_active": true, "kinetic_energy": "F 100%", "motion": "stretches Rh–F symmetrically"}]}, "ground_state": {"method": "r²SCAN", "program": "dft", "energy_above_hull_meV_per_atom": 0, "magnetic_order": "none"}, "notes_on_the_results": {"notes": ["The second strongest line, at 492 cm⁻¹, is 84% as strong as the strongest, so a small error could make them change places.", "The Born charges, as means over directions and each element's atoms, are 1.41 for Ag, 2.67 for Rh and −1.15 for F. A line's dipole needn't follow from the mean Born charges, since their principal values run from −1.92 to −0.61 for F."]}, "run_times": {"this_property": ["r²SCAN DFPT Γ-point phonons, permittivity and Born charges with their ground state (10 atoms, 180 k-points, further k-points of its own for the field's response): 62 s on 16 vCPUs (AMD EPYC)."]}}